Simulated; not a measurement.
{"formula": "PbMg6O8", "space_group": "Fm-3m", "property": "spin–orbit splittings at the band edges", "method": {"name": "r²SCAN with spin–orbit coupling", "program": "dft", "known_error": "In our tests on 11 semiconductors with no atom heavier than tellurium, r²SCAN's split-off energies were typically 5% under the measured ones (in Carrier and Wei, arXiv:cond-mat/0403409), while its gaps are usually too narrow, and its spin splittings have had only one test against measurement (Sakano et al., arXiv:1205.3005)."}, "notes": ["The bands, and so the gap, were made self-consistent with spin–orbit coupling, with no atom moved.", "The crystal has an inversion, which with time reversal keeps every level twofold, so no band's spins are split.", "Coordinates of k are in the reciprocal axes of the conventional cell.", "The remaining notes are on the crystal's structure and ground state.", "The gap in r²SCAN is typically 20 to 30% too narrow, by our tests."], "structure": {"cell": {"a": 8.615}, "sites": [["Mg", "24d", 0, 0.25, 0.25], ["Pb", "4a", 0, 0, 0], ["O", "8c", 0.25, 0.25, 0.25], ["O", "24e", 0.247, 0, 0]], "relaxed_in": "r²SCAN", "starting_structure": "a guess, made by putting other elements into a known structure and scaling its cell"}, "values": {"r²SCAN_gap_without_the_coupling_eV": 2.92, "r²SCAN_gap_with_the_coupling_eV": 2.92, "valence_top_at": "near k = (0.67, 0, 0)", "conduction_bottom_at": "Γ", "valence_spin_splitting_meV": 0, "valence_spin_splitting_coefficient_α_eV_Å": 0, "conduction_spin_splitting_meV": 0, "conduction_spin_splitting_coefficient_α_eV_Å": 0}, "ground_state": {"method": "r²SCAN", "program": "dft", "energy_above_hull_meV_per_atom": 121, "magnetic_order": "none"}, "notes_on_the_results": {"notes": ["Without the coupling, neither edge is a threefold level that lies clear of the other bands, so no split-off energy is given."]}, "run_times": {"this_property": ["r²SCAN+SOC single point with band energies (15 atoms, 4×4×4 k-mesh, with a search for the band edges over many further k-points): 5 s on 16 vCPUs (Intel Xeon)."]}}